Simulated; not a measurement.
{"formula": "Tl6SeO12", "space_group": "R-3", "property": "optical response and colour of a metal", "method": {"name": "r²SCAN", "program": "dft", "known_error": "In our tests on 21 metals, its reflectance near 633 nm missed the measured one by 4 percentage points in the median, but by 19 to 28 in copper, TiN and AuAl₂, and in an earlier test by 38 in VN."}, "notes": ["The spectrum is that of independent particles, without local fields or spin–orbit coupling. The free electrons' damping isn't calculated, but taken as 0.1 eV. The transitions between bands are smeared by 0.1 eV, and their lifetimes, which would smooth peaks and dips, are left out.", "A reflectance is a flat surface's at normal incidence, and the colour is that of its mirror reflection in daylight. They and ε are means over polarisations. The film is free-standing and has that mean ε, and the sunlight is AM1.5G. The sphere is far smaller than the wavelength, and a value for a range is a mean over photon energy.", "The remaining notes are on the crystal's structure and ground state.", "The ground state's two gaps alone don't show whether spin–orbit coupling has inverted the bands."], "caution": "Some of these results are doubtful; see the notes after them.", "structure": {"cell": {"a": 9.577, "c": 9.526}, "sites": [["Tl", "18f", 0.0492, 0.262, 0.6532], ["Se", "3a", 0, 0, 0], ["O", "18f", 0.0243, 0.2268, 0.4012], ["O", "18f", 0.0446, 0.1763, 0.893]], "relaxed_in": "r²SCAN", "starting_structure": "a calculated one from the Alexandria database"}, "values": {"unscreened_plasma_energy_of_free_electrons_eV": null, "polarisation_of_plasmon_and_onset": "none, as they are those of the mean ε", "lowest_plasmon_eV": null, "interband_onset_eV": 0.3, "reflectance_percent": {"450 nm": 20, "550 nm": 20, "633 nm": 20, "650 nm": 20}, "permittivity_at_633_nm": {"ε1": 6.4, "ε2": 2.1}, "interband_ε2": {"0.5 eV": 2.2, "0.75 eV": 0.82, "1 eV": 0.67, "1.25 eV": 1.5, "1.5 eV": 1.8, "2 eV": 2.1, "3 eV": 2.6, "5 eV": 3.7}, "colour_CIELAB": {"L*": 52, "a*": 1, "b*": 0, "C*": 1}, "sunlight_absorbed_by_an_opaque_piece_percent": 80, "daylight_through_a_10_nm_film_percent": 74, "width_of_hyperbolic_range_eV": 0.0, "absorption_of_a_small_sphere_in_water_um2_per_um3": {"400 to 700 nm": 6.2, "700 to 1350 nm": 2.0}, "mean_interband_ε2_from_800_to_2500_nm": 1.2}, "ground_state": {"method": "r²SCAN", "program": "dft", "energy_above_hull_meV_per_atom": 13, "magnetic_order": "none"}, "notes_on_the_results": {"notes": ["In this method it is a semimetal, whose few free carriers depend on how the Fermi level is smeared. Their plasma energy comes out about 0.2 eV, which is too rough to count as a value, and the plasmon gets none either.", "Up to 8 eV, the mean ε₂ of the transitions between bands has local peaks of 2.4 at 0.5 eV and 4.4 at 5.8 eV. It first reaches 1 at 0.30 eV.", "The absorption of a small sphere of it in water has no strong, clear peak between 0.5 and 5 eV, but rises to 26 μm² per μm³ by 5 eV. The sphere's plasmon needs ε₁ near −3.5 and a small ε₂.", "The remaining notes are on the crystal's structure and ground state.", "The ground state's bands, in r²SCAN, touch or overlap only slightly, and that functional can close a real gap."]}, "run_times": {"this_property": ["r²SCAN single point with independent-particle optics (19 atoms, 250 k-points, 163 bands, k·p interpolation between the k-points): 71 s on 16 vCPUs (Intel Xeon)."]}}